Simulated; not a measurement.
{"formula": "Cd4Te2SeS", "space_group": "I-42m", "property": "point defect", "of": {"defect": "Li on Cd's site"}, "method": {"name": "HSE06 supercell at one k-point, with the atoms held where r²SCAN+rVV10 left them after a search in PBEsol, and corrected for its size", "program": "VASP 6.6.1, with our DFT code for the band gap and the permittivities, and pydefect 0.10.1 for the correction", "known_error": "Only two deep acceptors' levels were checked, which were 0.06 and 0.13 eV deeper than measured."}, "notes": ["Charges from +1 to −1 were calculated, in a supercell of 48 atoms whose images lie 11.7 Å apart. There, at one mean-value k-point, away from Γ, VASP relaxed ten defect structures with PBEsol, and then, with r²SCAN+rVV10, the best at each charge that the defect held. A relaxation stops, often at its first step in the second functional, once it is predicted to gain under 4 meV more in the first or 8 meV in the second, and that gain is counted. One that runs out of steps may have up to 50 meV left. The size correction (after Kumagai and Oba) uses a static permittivity of 10.2 to 10.3 by axis.", "Only the nearest neighbours are listed, so longer bonds may be left out.", "A shallow level's depth isn't the hybrid's own, since the model takes its mass and permittivity from the study in r²SCAN.", "The remaining notes are on the crystal's structure and ground state.", "Without spin–orbit coupling, a narrow gap in r²SCAN+rVV10 of a compound of Sb, Te, Hg or Tl can be too wide as well as too narrow.", "With spin–orbit coupling a gap in r²SCAN+rVV10 is usually too narrow, so it needn't be nearer the real one than the gap without."], "caution": "Some of these results are doubtful; see the notes after them.", "structure": {"cell": {"a": 6.262, "c": 12.422}, "sites": [["Cd", "8i", 0.2426, 0.2426, 0.3871], ["Te", "4d", 0, 0.5, 0.25], ["Se", "2a", 0, 0, 0], ["S", "2b", 0, 0, 0.5]], "relaxed_in": "r²SCAN+rVV10", "starting_structure": "a calculated one from the Alexandria database"}, "values": {"host_band_gap_eV": 1.38, "stable_charges": [0, -1], "transition_levels": [{"charges": "0/-1", "above_valence_band_eV": 0.07, "below_conduction_band_eV": 1.31, "kind": "shallow acceptor"}]}, "ground_state": {"method": "r²SCAN+rVV10", "program": "our DFT code", "energy_above_hull_meV_per_atom": 26, "magnetic_order": "none"}, "notes_on_the_results": {"notes": ["VASP then ran HSE06 on two of the defect's structures and on the perfect cell, with the atoms held. Those are the states that were stable in r²SCAN or might become so, and the hybrid hasn't tested any other charge. The valence-band top is the perfect cell's highest level, moved by r²SCAN's step from its k-point to the true top, and the gap of 1.4 eV is HSE06's by our DFT code. These values leave out spin–orbit coupling, which narrows the ground state's gap by 0.21 eV.", "As the Fermi level rises through the gap, the defect's charge goes from 0 to −1. (0/−1) is shallow: no deeper state of its hole was found, and a hydrogen-like model with a calculated band mass of 0.55 free-electron masses binds it by roughly 0.071 eV. No positive state was found to be stable in the gap.", "Counting from the valence-band top, the study from r²SCAN+rVV10's energies, in the same gap, has (0/−1) shallow, about 0.071 eV from the valence-band top by a hydrogen-like model.", "At a charge of −1, it has 1 S at 2.43 Å, 1 Se at 2.59 Å and 2 Te at 2.74 Å, where Cd had 1 S at 2.57 Å, 1 Se at 2.68 Å and 2 Te at 2.79 Å.", "In HSE06 some of the charge is in a band at a charge of 0, so that state is left out.", "These further numbers aren't settled. A state at a charge of 0 isn't counted, since some of the charge is in a band. If it is counted, then by HSE06's own states, at 0 and −1, (0/−1) lies 0.23 eV above the valence-band top. The energy of so spread a hole depends on the cell. At its one k-point, the perfect crystal's highest filled level lies 0.08 eV below the valence-band top, and the hole gains up to 0.09 eV by exchange with itself."]}, "run_times": {"this_property": ["Our DFT code, r²SCAN single point, 2 runs (8 atoms): 8 s (36 k-points) and 11 s (147 k-points) on 4 vCPUs (Intel Xeon).", "Our DFT code, r²SCAN single point with band energies, 3 runs (8 atoms): from 9 s (5×5×5 k-mesh, bands at 3 k-points) to 32 s (5×5×5 k-mesh, bands at 61 k-points) on 4 vCPUs (Intel Xeon), summing to 52 s.", "Our DFT code, HSE06 single point with band energies (8 atoms, 75 k-points, bands at 1 k-point): 85 s on 16 vCPUs (Intel Xeon).", "Our DFT code, r²SCAN DFPT Γ-point phonons, permittivity and Born charges with their ground state (8 atoms, 5×5×5 k-mesh, 9×9×9 k-mesh for the density and further k-points of its own for the field's response): 3.0 min on 4 vCPUs (Intel Xeon 6975P-C).", "pydefect, finite-size charge corrections, 10 runs: 2 to 3 s each on 4 vCPUs, summing to 22 s.", "Its runs, timed or not, include those on the perfect crystal, and the semilocal search for the defect's structures."]}}